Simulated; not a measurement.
{"material": "amorphous C₈₂H₁₈ at 2.656 g/cm³", "family": "covalent amorphous films", "design": {"base": "C", "second": "H", "second_percent": 18, "third": null, "third_percent": 0, "fourth": null, "fourth_percent": 0, "packing": 86}, "nominal_atomic_percent": {"C": 82.0, "H": 18.0}, "method": "One cell of this glass, which learned potentials quenched from the melt and DFT then relaxed. One cell's values scatter about the glass's. Springs hindered gas molecules from forming while it was hot, and where there is Si they also hinder any O from bonding to C or H. The density is an input. So fast a quench leaves far more dangling bonds than a real film has, and the composition may really crystallise or unmix. VASP then calculated the cells in r²SCAN+rVV10 at one k-point, without spin. A cell counts as relaxed if no force is over 0.15 eV/Å. A learned potential proposes how the ions follow a strain or a field, and directions in which it slides are pinned. That can leave one cell's modulus a fifth too high. The moduli are Voigt's averages, an upper bound. Neighbours are counted within 0.4 Å of the sum of their covalent radii but not across four-membered rings, and their means are over the atoms other than hydrogen. The mean bond length averages each kind of bond's median, and leaves out bonds to hydrogen. The formation energy is from the elements' crystals and molecules, whose runs had their own cutoff and k-meshes, with no correction. The electrons' responses are plain r²SCAN's. The spectrum is of independent electrons on a finer mesh, with the empty bands raised by HSE06's shift. The index is at 633 nm, from ε∞ in a finite field, with that spectrum's dispersion. A defect's absorption can pull a cell's index below √ε∞.", "check_against_measurements": {"summary": "Against measurements on deposited films, at their measured densities, this method's mean error, and its root-mean-square error in a change, were: Young's modulus 15% high and 31% (9 cases, and 4 with no value); index 31% high and 76% (10 cases, and 7 with no value); dielectric constant κ 4% low and 23% (13 cases, and 1 with no value). Over amorphous materials of all sorts, they were 1% high and 2% for 50 bond lengths, and 1% high and 13% for 53 coordination numbers. The index did no better than predicting no change. No formation energy or thermal conductivity was compared.", "properties": {"Young's modulus": {"bar": "missed, with an error in a change of 31%, against a bar of 22% and 143% for predicting no change", "least_change_taken_as_resolved": "37%"}, "dielectric constant κ": {"bar": "missed, with an error in a change of 23%, against a bar of 15% and 40% for predicting no change", "least_change_taken_as_resolved": "27%"}, "mean bond length": {"bar": "missed, with an error in a change of 2.7% among films, against a bar of 2% and 22% for predicting no change", "least_change_taken_as_resolved": "4%"}, "mean coordination number": {"bar": "missed, with an error in a change of 13% (15% among films), against a bar of 10% and 69% for predicting no change", "least_change_taken_as_resolved": "17%"}}, "failed": {"refractive index": "an error in a change of 76%, against a bar of 3.5% and 18% for predicting no change"}}, "atoms_in_the_cell": {"C": 92, "H": 20}, "density_g_per_cm3": 2.656, "youngs_modulus_gpa": 489.827, "mean_coordination": 3.652, "mean_bond_length_angstrom": 1.525, "formation_energy_ev_per_atom": 0.448, "pressure_gpa": 5.589, "bulk_modulus_gpa": 271.521, "shear_modulus_gpa": 204.208, "hse06_gap_between_levels_at_gamma_ev": 0.343, "failures": ["It gave no response to a field. Its gap in r²SCAN is under 0.25 eV, which is too narrow for a finite field."], "structure_from_the_learned_potential": {"cubic_cell_side_angstrom": 8.894, "positions_angstrom": {"C": [[6.685, 7.526, 2.397], [0.45, 4.472, 1.281], [4.68, 5.746, 6.425], [5.631, 1.116, 3.805], [3.382, 2.866, 6.766], [1.767, 3.452, 4.448], [3.922, 8.602, 5.618], [4.178, 0.859, 3.51], [4.561, 2.97, 0.962], [7.108, 5.743, 7.887], [3.383, 1.976, 1.093], [8.469, 1.134, 7.764], [6.737, 4.986, 1.312], [7.379, 7.077, 8.595], [0.971, 7.527, 5.956], [1.73, 5.856, 4.23], [7.295, 2.647, 0.765], [5.611, 6.857, 6.243], [6.275, 3.999, 2.45], [2.211, 2.573, 1.897], [2.726, 2.967, 3.332], [2.985, 4.787, 1.66], [7.973, 5.544, 3.147], [7.073, 6.496, 6.566], [8.325, 0.532, 5.478], [2.151, 3.373, 5.983], [3.608, 4.12, 2.942], [6.854, 3.054, 6.925], [4.588, 3.414, 6.979], [8.232, 4.807, 8.243], [5.553, 0.991, 0.212], [3.538, 5.79, 7.469], [5.158, 4.5, 6.219], [1.827, 3.814, 1.119], [7.624, 0.173, 6.818], [8.049, 2.952, 4.486], [5.805, 0.08, 8.203], [2.028, 5.662, 7.045], [7.853, 4.07, 0.606], [0.821, 0.172, 7.821], [2.227, 1.196, 4.948], [8.385, 6.788, 0.824], [1.371, 4.298, 6.835], [7.067, 2.648, 2.249], [2.85, 1.329, 8.648], [6.089, 7.709, 8.88], [1.848, 0.331, 8.726], [3.849, 0.749, 1.995], [5.23, 8.145, 6.149], [3.03, 0.624, 6.129], [8.315, 2.575, 6.945], [6.459, 3.95, 5.92], [7.353, 0.09, 2.26], [1.315, 2.312, 5.306], [0.3, 5.673, 0.204], [7.466, 6.264, 1.935], [0.343, 8.001, 1.36], [2.383, 6.91, 0.457], [1.307, 6.423, 8.227], [8.31, 1.515, 0.395], [1.841, 8.263, 0.933], [8.321, 0.301, 1.354], [3.803, 8.366, 4.104], [1.952, 6.456, 5.657], [5.263, 0.444, 1.501], [4.385, 4.473, 0.915], [0.145, 3.915, 7.305], [3.683, 6.929, 8.53], [5.744, 2.893, 7.702], [2.495, 6.154, 1.81], [5.01, 6.78, 0.39], [1.13, 4.642, 3.945], [0.121, 4.47, 2.809], [2.748, 8.675, 2.025], [5.537, 5.368, 0.454], [0.532, 7.617, 7.393], [5.618, 7.856, 1.4], [6.73, 4.799, 3.66], [3.137, 1.551, 7.308], [8.708, 2.103, 5.526], [6.104, 0.294, 6.795], [2.139, 6.668, 3.104], [5.761, 2.427, 0.166], [8.384, 2.951, 3.059], [1.451, 0.137, 4.102], [0.557, 8.497, 5.137], [7.135, 3.924, 4.746], [3.333, 1.875, 4.143], [6.371, 1.171, 2.521], [7.909, 7.627, 7.286], [2.471, 8.119, 3.365], [4.848, 3.761, 2.195]], "H": [[5.768, 1.254, 6.456], [8.362, 6.232, 3.892], [3.794, 4.821, 3.753], [7.621, 0.424, 4.662], [6.308, 7.381, 3.408], [0.239, 2.226, 2.819], [5.981, 0.29, 4.411], [5.767, 2.023, 4.386], [4.509, 7.606, 3.788], [0.874, 0.677, 3.357], [3.957, 2.397, 4.864], [2.932, 6.93, 5.606], [2.017, 3.632, 0.066], [3.71, 4.89, 8.043], [0.374, 2.02, 0.492], [3.7, 7.896, 8.025], [0.401, 7.733, 2.413], [1.474, 1.784, 1.915], [5.952, 5.493, 3.975], [7.581, 6.011, 5.739]]}}, "structure_relaxed_by_dft": {"cubic_cell_side_angstrom": 8.894, "positions_angstrom": {"C": [[6.684, 7.522, 2.398], [0.425, 4.449, 1.273], [4.665, 5.737, 6.407], [5.64, 1.113, 3.814], [3.361, 2.877, 6.781], [1.785, 3.473, 4.455], [3.915, 8.612, 5.635], [4.184, 0.87, 3.513], [4.552, 2.97, 0.969], [7.075, 5.734, 7.906], [3.379, 1.974, 1.113], [8.48, 1.146, 7.749], [6.748, 4.978, 1.305], [7.375, 7.075, 8.588], [1.007, 7.548, 5.974], [1.734, 5.878, 4.229], [7.283, 2.638, 0.767], [5.61, 6.844, 6.232], [6.278, 4.005, 2.444], [2.206, 2.569, 1.919], [2.738, 2.988, 3.346], [2.958, 4.774, 1.654], [7.972, 5.554, 3.142], [7.067, 6.485, 6.562], [8.335, 0.536, 5.464], [2.139, 3.377, 5.981], [3.611, 4.137, 2.932], [6.846, 3.034, 6.924], [4.578, 3.402, 6.989], [8.23, 4.801, 8.245], [5.555, 0.997, 0.215], [3.529, 5.779, 7.468], [5.145, 4.484, 6.22], [1.812, 3.801, 1.124], [7.63, 0.169, 6.803], [8.054, 2.97, 4.48], [5.806, 0.086, 8.201], [2.022, 5.659, 7.047], [7.868, 4.057, 0.608], [0.841, 0.179, 7.828], [2.23, 1.213, 4.939], [8.384, 6.785, 0.819], [1.36, 4.301, 6.837], [7.062, 2.643, 2.251], [2.802, 1.35, 8.667], [6.082, 7.713, 8.88], [1.86, 0.324, 8.741], [3.857, 0.751, 1.989], [5.22, 8.135, 6.156], [3.016, 0.637, 6.12], [8.317, 2.566, 6.944], [6.442, 3.926, 5.908], [7.362, 0.082, 2.278], [1.307, 2.327, 5.298], [0.293, 5.667, 0.193], [7.466, 6.262, 1.927], [0.341, 7.984, 1.368], [2.378, 6.897, 0.454], [1.305, 6.415, 8.227], [8.302, 1.504, 0.396], [1.843, 8.242, 0.935], [8.318, 0.294, 1.361], [3.811, 8.38, 4.114], [1.965, 6.454, 5.667], [5.277, 0.45, 1.508], [4.382, 4.472, 0.908], [0.14, 3.916, 7.306], [3.678, 6.919, 8.53], [5.746, 2.895, 7.713], [2.486, 6.156, 1.822], [5.011, 6.776, 0.381], [1.14, 4.658, 3.927], [0.115, 4.471, 2.799], [2.762, 8.658, 2.02], [5.559, 5.359, 0.42], [0.53, 7.608, 7.395], [5.624, 7.85, 1.389], [6.725, 4.814, 3.657], [3.057, 1.569, 7.313], [8.706, 2.105, 5.52], [6.111, 0.289, 6.784], [2.147, 6.685, 3.121], [5.756, 2.428, 0.179], [8.386, 2.959, 3.053], [1.465, 0.156, 4.093], [0.59, 8.518, 5.148], [7.13, 3.938, 4.741], [3.352, 1.895, 4.149], [6.368, 1.159, 2.521], [7.908, 7.613, 7.27], [2.479, 8.125, 3.371], [4.85, 3.783, 2.184]], "H": [[5.775, 1.243, 6.421], [8.364, 6.248, 3.886], [3.797, 4.862, 3.725], [7.667, 0.402, 4.613], [6.298, 7.371, 3.408], [0.245, 2.231, 2.825], [5.992, 0.287, 4.423], [5.786, 2.02, 4.394], [4.525, 7.617, 3.809], [0.858, 0.679, 3.358], [3.977, 2.411, 4.871], [2.957, 6.899, 5.611], [1.999, 3.603, 0.07], [3.7, 4.883, 8.048], [0.36, 2.03, 0.502], [3.703, 7.885, 8.02], [0.414, 7.728, 2.421], [1.484, 1.761, 1.942], [5.937, 5.503, 3.972], [7.581, 5.99, 5.736]]}}, "run_times": ["melt and quenches on learned NEPs in LAMMPS, and an anneal on PET-MAD-S 1.6, 6 runs (111 to 112 atoms): 6,472 to 8,138 s each on 4 vCPUs (AMD EPYC).", "r²SCAN+rVV10 relaxation in VASP, 5 runs (111 to 112 atoms): 247 to 1,409 s each on 16 vCPUs (AMD EPYC, Intel Xeon).", "a step, with no result, 3 runs: 42 to 63 s each on 16 vCPUs (AMD EPYC, Intel Xeon).", "r²SCAN+rVV10 elastic constants in VASP, 5 runs (111 to 112 atoms): 577 to 995 s each on 16 vCPUs (AMD EPYC).", "HSE06 levels in VASP, 3 runs (111 to 112 atoms): 262 to 380 s each on 16 vCPUs (AMD EPYC, Intel Xeon).", "r²SCAN optical spectrum in VASP, 3 runs (111 to 112 atoms): 322 to 727 s each on 16 vCPUs (AMD EPYC, Intel Xeon)."]}